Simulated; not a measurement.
{"formula": "RbHgUCl6", "space_group": "P-31c", "property": "orbital make-up of the electronic states", "method": {"name": "r²SCAN+rVV10, with Löwdin's projections of the states", "program": "our DFT code", "known_error": "In our tests on 61 crystals, our DFT code and VASP agreed within 0.05 eV on a centre and 1 point on a share nine times in ten, but another choice of orbitals often changes a share by 10 to 60% of itself, and typically moves a centre by 0.1 eV, or by 0.3 for an early metal's d and 0.7 for a metal's p."}, "notes": ["Our DFT code projects the states on free atoms' orbitals, made orthogonal by Löwdin's method, and our own script averages over energy, so counts and shares are approximate.", "A shell's centre is the mean energy of the middle 80% of its filled states, over all its element's atoms, and its marks are the means around their 10% and 90% points. Its count includes its share of the bonds, so a formally empty shell has one too.", "Energies are from the valence-band top, and states are counted down to −12 eV, or −17 for Rb 4p, Hg 5d, U 6d and Cl 3p. A shell may have gaps between its marks, so its centre is a mean and needn't be a level. Weight in a distant band can pull a mark far out, and the centre too.", "In reality the 5f states of U are much changed by spin–orbit coupling and by correlation, which are left out, so their figures are only a rough guide.", "The shares of the highest filled and the lowest empty state are means over any states that are degenerate with them. Those within 0.3 eV can differ, since a flatter band nearby can outweigh that state.", "The d shell of U is wide enough to take in part of the neighbours' states, so its weight in the filled states can be too high.", "These states are calculated without spin–orbit coupling, which would split Hg 5d and Rb 4p.", "The remaining notes are on the crystal's structure and ground state.", "A partly filled 5f shell has several states in r²SCAN, and a calculation can end in one that is up to 0.1 eV per atom above the lowest, with another gap and another ranking of the magnetic orders. In our tests against measurement, r²SCAN bound uranium's fluorides and chlorides too strongly, by 0.06 to 0.24 eV per atom, and most at its highest valences.", "The ground state's moments on uranium are the spins alone, without the orbital moments that spin–orbit coupling brings. The real moments on uranium, and their order, may be quite different, or they may vanish.", "r²SCAN puts the filled 5f levels of uranium too high and the empty ones too low, so the real gap may be much wider than r²SCAN's, as it was by 1.5 to 2 eV in our tests of three dioxides.", "With spin–orbit coupling a gap in r²SCAN+rVV10 is usually too narrow, so it needn't be nearer the real one than the gap without.", "r²SCAN+rVV10 can choose the wrong magnetic order, or give one to a crystal that really has none."], "caution": "Some of these results are doubtful; see the notes after them.", "values": {"filled_shells": {"Rb 4p": {"electrons_per_atom": 6.0, "centre_eV": -10.58, "lower_mark_eV": -10.6, "upper_mark_eV": -10.5}, "Hg 5d": {"electrons_per_atom": 10.0, "centre_eV": -4.22, "lower_mark_eV": -4.5, "upper_mark_eV": -3.8}, "U 6d": {"electrons_per_atom": 2.4, "centre_eV": null, "lower_mark_eV": null, "upper_mark_eV": -3.5}, "U 5f": {"electrons_per_atom": 2.7, "centre_eV": -1.98, "lower_mark_eV": -3.2, "upper_mark_eV": -0.6}, "Cl 3p": {"electrons_per_atom": 5.3, "centre_eV": -3.15, "lower_mark_eV": -4.3, "upper_mark_eV": -2.2}}, "shares_within_0.3_eV_of_the_valence_band_top_percent": {"Cl 3p": 11, "U 5f": 8, "U 6d": 2, "the rest": 79}, "shares_within_0.3_eV_of_the_conduction_band_bottom_percent": {"U 5f": 84, "Cl 3p": 14, "the rest": 3}, "shares_of_the_highest_filled_state_percent": {"Cl 3p": 15, "U 5f": 14, "the rest": 71}, "shares_of_the_lowest_empty_state_percent": {"U 5f": 76, "Cl 3p": 21, "the rest": 3}}, "structure": {"cell": {"a": 8.196, "c": 10.823}, "sites": [["Rb", "2c", "1/3", "2/3", 0.25], ["Hg", "2b", 0, 0, 0], ["U", "2d", "2/3", "1/3", 0.25], ["Cl", "12i", 0.0783, 0.4122, 0.6173]], "relaxed_in": "r²SCAN+rVV10", "starting_structure": "a calculated one from the Alexandria database"}, "ground_state": {"method": "r²SCAN+rVV10", "program": "our DFT code", "energy_above_hull_meV_per_atom": 121, "magnetic_order": "antiferromagnetic"}, "notes_on_the_results": {"notes": ["Part of U 6d lies far down, among the s bands, which pull its lower mark down to −15.5 eV, and can pull its centre too, which comes out at −6.29 eV, so neither is given as a value.", "The highest energy at which Rb 4p holds most of the states is −10.51 eV, and the next band begins 5.85 eV above that.", "The rest of the states lies in shells that aren't named, such as most elements' outer s, or in no orbital, as between the atoms. At the valence-band top it is so large that the named shells are a poor description. Most metals' empty p shells aren't projected on, so their neighbours' counts and shares take in part of that weight.", "The remaining notes are on the crystal's structure and ground state.", "The crystal's relaxation moved far from the starting structure.", "The crystal's strongest bonds, judged by their lengths, formed layers before its relaxation, and now form a three-dimensional network.", "The spins lie 7.2 Å or more apart and hardly couple, so they would be paramagnetic at all but the lowest temperatures.", "The ground state's band edges weren't searched for again with spin–orbit coupling, so its gap with that may be too wide."]}, "run_times": {"this_property": ["Our DFT code, r²SCAN+rVV10 single point with density of states (36 atoms, 36 k-points, 140-point k-mesh for the density of states, spin-polarised): 11 min on 16 vCPUs (Intel Xeon)."]}}